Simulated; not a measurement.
{"formula": "La2Pd2Pt4P", "space_group": "I4/mmm", "property": "orbital make-up of the electronic states", "method": {"name": "r²SCAN, with Löwdin's projections of the states", "program": "our DFT code", "known_error": "In our tests on 61 crystals, our DFT code and VASP agreed within 0.05 eV on a centre and 1 point on a share nine times in ten, but another choice of orbitals often changes a share by 10 to 60% of itself, and typically moves a centre by 0.1 eV, or by 0.3 for an early metal's d and 0.7 for a metal's p."}, "notes": ["Our DFT code projects the states on free atoms' orbitals, made orthogonal by Löwdin's method, and our own script averages over energy, so counts and shares are approximate.", "A shell's centre is the mean energy of the middle 80% of its filled states, over all its element's atoms, and its marks are the means around their 10% and 90% points. Its count includes its share of the bonds, so a formally empty shell has one too.", "Energies are from the Fermi level, and states are counted down to −12 eV, or −17 for La 5d and P 3p. A shell may have gaps between its marks, so its centre is a mean and needn't be a level. Weight in a distant band can pull a mark far out, and the centre too.", "Densities of states are of both spins, and are converged to about 5%, except beside narrow peaks and in dips. Those at the Fermi level are averaged over about 0.1 eV, so beside a steep edge they take in its tail.", "The rest of the states lies in shells that aren't named, such as most elements' outer s, or in no orbital, as between the atoms. Most metals' empty p shells aren't projected on, so their neighbours' counts and shares take in part of that weight.", "The d shell of La is wide enough to take in part of the neighbours' states, so its weight in the filled states and at the Fermi level can be too high.", "The f shell of La is empty in the free atom, so its count is mixed in from other states, and its weight in the filled states and at the Fermi level depends much on the projection.", "These states are calculated without spin–orbit coupling, which would split Pt 5d."], "structure": {"cell": {"a": 6.246, "c": 8.698}, "sites": [["La", "4d", 0, 0.5, 0.25], ["Pd", "4e", 0, 0, 0.2731], ["Pt", "8h", 0.2666, 0.2666, 0], ["P", "2a", 0, 0, 0]], "relaxed_in": "r²SCAN", "starting_structure": "a calculated one from the Alexandria database"}, "values": {"filled_shells": {"La 5d": {"electrons_per_atom": 2.0, "centre_eV": -3.78, "lower_mark_eV": -6.0, "upper_mark_eV": -1.2}, "La 4f": {"electrons_per_atom": 0.2, "centre_eV": -3.0, "lower_mark_eV": -4.9, "upper_mark_eV": -0.6}, "Pd 4d": {"electrons_per_atom": 9.3, "centre_eV": -3.43, "lower_mark_eV": -5.1, "upper_mark_eV": -1.8}, "Pt 5d": {"electrons_per_atom": 9.0, "centre_eV": -3.6, "lower_mark_eV": -5.4, "upper_mark_eV": -1.8}, "P 3p": {"electrons_per_atom": 3.6, "centre_eV": -5.72, "lower_mark_eV": -7.5, "upper_mark_eV": -1.3}}, "states_at_the_fermi_level_per_eV_per_atom": 0.39, "mean_states_per_eV_per_atom_in_ranges_from_the_fermi_level": {"−1.5 to 0 eV": 0.33, "−0.3 to 0 eV": 0.38, "0 to 0.3 eV": 0.38, "0 to 1.5 eV": 0.55}, "shares_at_the_fermi_level_percent": {"Pt 5d": 28, "La 5d": 19, "Pd 4d": 10, "P 3p": 5, "La 4f": 3, "the rest": 36}, "states_at_the_fermi_level_per_eV_per_atom_of_its_element": {"La 5d": 0.33, "La 4f": 0.046, "Pd 4d": 0.17, "Pt 5d": 0.24, "P 3p": 0.16}}, "ground_state": {"method": "r²SCAN", "program": "our DFT code", "energy_above_hull_meV_per_atom": 90, "magnetic_order": "none"}, "notes_on_the_results": {"notes": ["Within 1.5 eV of the Fermi level the density of states, per eV and atom and averaged over about 0.1 eV, is highest (0.85) at the lower end of that range. Within 1.5 eV of the Fermi level it is lowest (0.15) at −1.15 eV."]}, "run_times": {"this_property": ["Our DFT code, r²SCAN single point with density of states (9 atoms, 8×8×8 k-mesh, 15×15×15 k-mesh for the density of states): 23 s on 16 vCPUs (AMD EPYC)."]}}